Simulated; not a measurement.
{"formula": "MnIrSi", "space_group": "Pnma", "property": "surface energy and work function", "of": {"face": "(1 0 0)", "termination": "Mn, with Ir at 0.86 Å beneath it as cut"}, "method": {"name": "r²SCAN on a slab", "program": "dft", "known_error": "In our r²SCAN tests on four faces of Fe and Ni, work functions were 0.25 to 1.0 eV too low, and Fe's mean surface energy matched measurement; other magnets' are untested."}, "notes": ["The slab was started in the crystal's magnetic order, and no other was tried at the face.", "The surface stress is rough: in our test on one face of a metal, it went from 0.8 to 1.9 N/m with the mesh and the thickness.", "The moments are sizes, for each element's outermost atoms, however deep those lie. Each is within a sphere whose radius is about 0.4 of its atom's shortest bond, so a change in that bond at the face changes the value by that alone.", "The cut breaks 22.0 Mn–Ir (2.81 to 2.94 Å), 14.6 Mn–Mn (3.13 to 3.31 Å), 14.6 Mn–Si (2.72 Å), 7.3 Ir–Ir (2.91 Å) and 7.3 Ir–Si (2.43 Å) bonds per nm², for the two new faces together.", "The slab is bare and stoichiometric. A learned potential (PET-OMat) chose its cut and starting positions, from which r²SCAN relaxed it. A reconstruction may have been missed, and no other thickness was tried.", "The values leave out spin–orbit coupling.", "The remaining notes are on the crystal's structure and ground state.", "r²SCAN can give a metal moments that are too large, or that the real one lacks, and can choose the wrong order.", "r²SCAN's large moments on Mn made several metals' volumes over 5% too large in our tests."], "caution": "The crystal's structure or ground state is in some doubt; see the notes after the results.", "structure": {"cell": {"a": 6.248, "b": 3.835, "c": 7.12}, "sites": [["Mn", "4c", 0.0239, 0.25, 0.1727], ["Ir", "4c", 0.1609, 0.25, 0.5604], ["Si", "4c", 0.2807, 0.25, 0.8717]], "relaxed_in": "r²SCAN", "starting_structure": "a calculated one from the Materials Project", "slab": {"atoms": 48, "thickness_A": 12.5, "surface_cell": {"a": 3.84, "b": 14.24, "gamma": 90.0}}}, "values": {"surface_energy_J_per_m2": 1.92, "work_function_eV": 3.94, "tensile_surface_stress_averaged_over_directions_N_per_m": -0.4, "outer_atoms_move_out_from_slab_middle_A": {"Mn": -0.28}, "moment_within_spheres_of_topmost_atoms_μB": {"Mn": 4.04}, "their_moment_within_spheres_in_the_crystal_μB": {"Mn": 3.86}}, "ground_state": {"method": "r²SCAN", "program": "dft", "energy_above_hull_meV_per_atom": 0, "magnetic_order": "antiferromagnetic"}, "notes_on_the_results": {"notes": ["The remaining notes are on the crystal's structure and ground state.", "In its magnetic order, a distortion shifts atoms by up to 0.01 Å, which is averaged out in the structure that is given."]}, "run_times": {"this_property": ["The learned potential PET-OMat, first guess at the structure, which DFT may not use (24 atoms): 12 s on 4 vCPUs (AMD EPYC).", "The learned potential PET-OMat, screening and relaxations of candidate slabs, 3 runs (at most 96 atoms): from 81 s (1 face) to 3.3 min (10 faces) on 16 vCPUs (AMD EPYC), summing to 6.8 min.", "r²SCAN relaxation in a fixed cell, 3 runs (48 atoms, spin-polarised, cell with vacuum): from 87 s (30 k-points, 6 steps) to 3.9 min (40 k-points, 5 steps) on 16 vCPUs (AMD EPYC), summing to 7.1 min.", "r²SCAN single point, 6 runs (spin-polarised): from 64 s (24 atoms, 630 k-points) to 4.3 min (48 atoms, 90 k-points, cell with vacuum) on 16 vCPUs (AMD EPYC), summing to 12 min.", "Together these used 7.1 vCPU-hours.", "These runs were for 3 cuts of its faces together."]}}